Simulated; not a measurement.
{"formula": "Rh2ZrSi", "space_group": "Cmcm", "property": "plasma frequency and Fermi velocity", "method": {"name": "r²SCAN", "program": "The DFT code and BoltzTraP2 26.3.1", "known_error": "In our tests on 28 metals, its plasma frequencies missed the measured ones by 13% in the median and were mostly too high, most of all in the magnets Fe and FeSn, at 1.7 and 2.6 times the measured."}, "notes": ["BoltzTraP2 interpolated the bands from 1974 irreducible k-points. The sums over the Fermi surface are at 300 K, without spin–orbit coupling. The plasma frequency is Drude's, unscreened. All electrons are taken to have one mean free path λ, which isn't calculated. Correlations that make electrons heavier are left out."], "structure": {"cell": {"a": 3.603, "b": 9.824, "c": 6.933}, "sites": [["Rh", "8f", 0, 0.14, 0.0491], ["Zr", "4c", 0, 0.4439, 0.25], ["Si", "4c", 0, 0.7257, 0.25]], "relaxed_in": "r²SCAN", "starting_structure": "a calculated one from the Open Quantum Materials Database"}, "values": {"plasma_frequency_eV": 3.68, "rms_fermi_velocity_1e5_m_per_s": 3.83, "resistivity_times_mean_free_path_1e-16_ohm_m2": 15.5, "lowest_plasma_frequency_eV": 2.82, "highest_plasma_frequency_eV": 4.74, "resistivity_times_mean_free_path_along_best_axis_1e-16_ohm_m2": 10.1, "resistivity_times_mean_free_path_along_worst_axis_1e-16_ohm_m2": 26.1}, "ground_state": {"method": "r²SCAN", "program": "dft", "energy_above_hull_meV_per_atom": 22, "magnetic_order": "none"}, "notes_on_the_results": {"notes": ["The plasma frequency is 4.74 eV along a, 3.19 along c and 2.82 along b, with a root mean square of 3.68. On their own k-mesh, these sums have 0.54 states per eV and atom at the Fermi level.", "The resistivity times λ is 10.1 × 10⁻¹⁶ Ω m² along a, 17.7 along c and 26.1 along b, with a harmonic mean of 15.5."]}, "run_times": {"this_property": ["r²SCAN single point with band energies (8 atoms, 384 k-points, bands at 120 k-points): 20 s on 4 vCPUs (AMD EPYC).", "r²SCAN single point with band energies, 7 runs (8 atoms, 384 k-points): from 11 s (bands at 320 k-points) to 22 s (bands at 987 k-points) on 16 vCPUs, summing to 1.8 min.", "BoltzTraP2, band interpolation and Boltzmann transport, 4 runs (8 atoms, 6 bands): from 4 s (120 irreducible k-points) to 26 s (1,974 irreducible k-points) on 4 vCPUs (AMD EPYC), summing to 40 s.", "Together these used 32 vCPU-minutes."]}}